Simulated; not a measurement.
{"material": "amorphous Sr₀.₇Hf₀.₃O₁.₃ on InGaSb₂", "family": "amorphous insulators on silicon, germanium and other cubic channels", "design": {"channel": "InGaSb2", "host": "Sr", "guest": "Hf", "share": 0.3, "nitrogen": 0}, "what": "one cell of amorphous Sr₀.₇Hf₀.₃O₁.₃", "formula": "Hf13Sr30O56", "method": "Quenched from the melt with the learned potential PET-MAD, which also gave the vibrations, and relaxed with its cell in r²SCAN (our DFT code). The gap with vibrations is from one snapshot, so its difference from the gap at rest is noisy. A gap is at Γ. It passes over one filled level for every 20 anions, and up to as many empty ones that are spread over fewer than ten atoms. Our DFT code is version 0.2.0, and VASP is version 6.6.1, in our patched build r10. PET-MAD gives forces in two ways, as the gradient of its energy and by a quicker direct prediction, which needn't agree with it. This cell was quenched with the gradient, and the glasses in the method's own check against measurements with the direct forces. The optical permittivity is from r²SCAN in VASP.", "check_against_measurements": {"summary": "This method failed its check, against internal photoemission from one group on 12 channels and photoemission from seven groups on silicon. Between channels, a change in the insulator's conduction edge over the channel's valence edge was 0.68 eV off (root mean square), where 0.5 was allowed and predicting no change gives 0.70. A change of insulator was 0.69 eV off for electrons, against 0.64, and 0.87 for holes, against 0.92. Without silica, both were about twice as far off as predicting no change. Against internal photoemission, the conduction edges of insulators other than silica lay 0.5 eV too low on silicon, on average, and 0.5 eV too high on germanium. Barriers for holes were 0.7 eV too high on average, and Al₂O₃'s and HfO₂'s on silicon 0.9 to 2.3 eV too high. Nine of the alloy channels weren't compared, SiGe among them. The channel's gap, which the barrier for electrons subtracts, is unchecked, as are the density, the permittivity and the bonds.", "properties": {}}, "caveats": ["By our own rule, a cell is partly crystallised if its cations' strongest Bragg peak is over half a perfect crystal's. Glassy ones have 0.15 to 0.4 of it, and some lie between.", "The hybrid's gaps of these glasses can miss those of real films by about 2 eV either way. Silica's is 9.9 eV against a measured 8.9 (Afanas'ev and Stesmans, 2000)."], "quench_ps": 13.8, "partly_crystallised": false, "density_g_cm3": 5.507, "optical_permittivity_zz": 3.264, "gap_ev": {"r2scan": 3.118, "hse06": 4.059, "dielectric_dependent_pbe0": 5.272, "dielectric_dependent_pbe0_with_vibrations": 5.172}, "cations": {"Hf": {"anions_around": 5.154, "median_bond_angstrom": 2.035}, "Sr": {"anions_around": 5.633, "median_bond_angstrom": 2.53}}, "largest_force_left_ev_angstrom": 0.021, "structure_from_learned_potential": {"lattice_angstrom": [[12.142, 0.0, 0.0], [0.0, 12.142, 0.0], [0.0, 0.0, 12.142]], "sites_fractional": [["O", 0.1731, 0.7962, 0.8663], ["Hf", 0.8728, 0.4115, 0.0218], ["Sr", 0.1917, 0.9777, 0.9668], ["O", 0.3037, 0.0536, 0.6175], ["O", 0.0527, 0.6292, 0.7649], ["Sr", 0.9028, 0.4418, 0.7406], ["O", 0.2513, 0.6071, 0.0647], ["Hf", 0.2912, 0.194, 0.1876], ["Sr", 0.7432, 0.9678, 0.3235], ["O", 0.7872, 0.3262, 0.5033], ["Sr", 0.253, 0.1585, 0.4597], ["O", 0.6245, 0.7536, 0.9675], ["O", 0.9717, 0.3319, 0.9241], ["O", 0.7918, 0.9233, 0.5081], ["O", 0.205, 0.5652, 0.297], ["Sr", 0.0079, 0.1637, 0.1728], ["O", 0.5036, 0.5002, 0.902], ["O", 0.2534, 0.4292, 0.7598], ["Sr", 0.3574, 0.4558, 0.3832], ["O", 0.9339, 0.785, 0.999], ["O", 0.33, 0.0513, 0.0987], ["Sr", 0.9667, 0.656, 0.574], ["O", 0.0297, 0.9769, 0.0851], ["O", 0.4384, 0.5786, 0.2426], ["Sr", 0.5166, 0.4164, 0.1535], ["O", 0.1663, 0.1725, 0.285], ["O", 0.9956, 0.7125, 0.3859], ["O", 0.5085, 0.5389, 0.6493], ["Sr", 0.9784, 0.8359, 0.8008], ["Sr", 0.7657, 0.3343, 0.2963], ["Hf", 0.8806, 0.9504, 0.0226], ["Sr", 0.1687, 0.4257, 0.1335], ["O", 0.7691, 0.2782, 0.7524], ["O", 0.0942, 0.0311, 0.792], ["O", 0.2364, 0.351, 0.5074], ["O", 0.7574, 0.9036, 0.1248], ["O", 0.8396, 0.9579, 0.8621], ["Sr", 0.1826, 0.2605, 0.8519], ["O", 0.5692, 0.8684, 0.2839], ["O", 0.7876, 0.5963, 0.6466], ["O", 0.3519, 0.6439, 0.7799], ["Sr", 0.5474, 0.1969, 0.3879], ["Hf", 0.1683, 0.9782, 0.6544], ["O", 0.3283, 0.1073, 0.8712], ["Sr", 0.0205, 0.8495, 0.2418], ["Sr", 0.4182, 0.6737, 0.9615], ["Hf", 0.9416, 0.9831, 0.5127], ["O", 0.3793, 0.7441, 0.3775], ["Sr", 0.919, 0.1513, 0.8265], ["Sr", 0.3745, 0.933, 0.2569], ["O", 0.4329, 0.774, 0.136], ["Sr", 0.4396, 0.7221, 0.5991], ["O", 0.885, 0.1201, 0.5949], ["O", 0.5711, 0.1123, 0.8675], ["Sr", 0.7125, 0.7652, 0.567], ["Sr", 0.0105, 0.5264, 0.3262], ["O", 0.0612, 0.3189, 0.6888], ["O", 0.9467, 0.9992, 0.3507], ["O", 0.9596, 0.527, 0.1021], ["O", 0.3857, 0.1246, 0.3154], ["Sr", 0.6149, 0.3162, 0.8847], ["Hf", 0.2065, 0.6962, 0.7346], ["O", 0.2064, 0.6014, 0.5891], ["Sr", 0.9954, 0.2707, 0.4799], ["O", 0.5454, 0.9744, 0.0408], ["Hf", 0.2967, 0.6715, 0.2091], ["O", 0.6045, 0.1524, 0.5717], ["Sr", 0.7934, 0.664, 0.0618], ["Hf", 0.7494, 0.21, 0.6066], ["Sr", 0.4551, 0.1363, 0.7055], ["Hf", 0.4157, 0.4704, 0.7639], ["Hf", 0.531, 0.7018, 0.3118], ["Hf", 0.5949, 0.8328, 0.1122], ["O", 0.594, 0.6623, 0.4535], ["O", 0.8005, 0.5107, 0.916], ["O", 0.0174, 0.4715, 0.5264], ["Sr", 0.6415, 0.924, 0.846], ["Hf", 0.4461, 0.1008, 0.982], ["O", 0.8611, 0.116, 0.0261], ["O", 0.7016, 0.1519, 0.2815], ["Sr", 0.1888, 0.7421, 0.4448], ["O", 0.5673, 0.3908, 0.3544], ["O", 0.3343, 0.3518, 0.2151], ["O", 0.9607, 0.3354, 0.2788], ["O", 0.2091, 0.8079, 0.2393], ["Hf", 0.1572, 0.4356, 0.6171], ["Sr", 0.6472, 0.4821, 0.5226], ["O", 0.183, 0.242, 0.0611], ["O", 0.7339, 0.3493, 0.0891], ["O", 0.475, 0.3224, 0.75], ["Sr", 0.6814, 0.1426, 0.0919], ["O", 0.5891, 0.792, 0.7095], ["O", 0.0205, 0.8673, 0.6074], ["Sr", 0.0769, 0.6493, 0.9729], ["Sr", 0.6524, 0.6195, 0.8004], ["O", 0.243, 0.8231, 0.6336], ["O", 0.6484, 0.6842, 0.191], ["O", 0.0961, 0.063, 0.5328], ["O", 0.4926, 0.2374, 0.0544]]}, "structure_after_r2scan": {"lattice_angstrom": [[12.594, -0.291, -0.109], [-0.291, 11.727, -0.289], [-0.109, -0.289, 11.949]], "sites_fractional": [["O", 0.1497, 0.7811, 0.8682], ["Hf", 0.8855, 0.4278, 0.0211], ["Sr", 0.1915, 0.9908, 0.9683], ["O", 0.2744, 0.0884, 0.6397], ["O", 0.0556, 0.5933, 0.7195], ["Sr", 0.8824, 0.455, 0.7078], ["O", 0.2724, 0.6066, 0.0585], ["Hf", 0.2844, 0.1887, 0.1887], ["Sr", 0.765, 0.9751, 0.3228], ["O", 0.7775, 0.3219, 0.5146], ["Sr", 0.2333, 0.1593, 0.4613], ["O", 0.6297, 0.7429, 0.984], ["O", 0.9918, 0.3265, 0.9671], ["O", 0.8341, 0.8667, 0.4828], ["O", 0.2108, 0.5772, 0.2923], ["Sr", 0.0129, 0.1857, 0.1321], ["O", 0.5088, 0.5078, 0.8594], ["O", 0.238, 0.4202, 0.7351], ["Sr", 0.3237, 0.4635, 0.4052], ["O", 0.9236, 0.7678, 0.9997], ["O", 0.3427, 0.0498, 0.1034], ["Sr", 0.9405, 0.6862, 0.5321], ["O", 0.0309, 0.9645, 0.0872], ["O", 0.4381, 0.5814, 0.2736], ["Sr", 0.5063, 0.4176, 0.1776], ["O", 0.1579, 0.1356, 0.268], ["O", 0.0212, 0.7411, 0.362], ["O", 0.4533, 0.4984, 0.5926], ["Sr", 0.9484, 0.7566, 0.8041], ["Sr", 0.7702, 0.3437, 0.2957], ["Hf", 0.8845, 0.9343, 0.0171], ["Sr", 0.1783, 0.4222, 0.0843], ["O", 0.757, 0.2833, 0.7597], ["O", 0.1055, 0.0552, 0.7946], ["O", 0.1754, 0.3502, 0.484], ["O", 0.7656, 0.8987, 0.1253], ["O", 0.8365, 0.9162, 0.8551], ["Sr", 0.2338, 0.2256, 0.8051], ["O", 0.5798, 0.8874, 0.2992], ["O", 0.784, 0.6328, 0.6557], ["O", 0.3401, 0.6324, 0.7756], ["Sr", 0.5561, 0.1879, 0.388], ["Hf", 0.1638, 0.9657, 0.6644], ["O", 0.3487, 0.0651, 0.87], ["Sr", 0.0729, 0.9374, 0.284], ["Sr", 0.4287, 0.6796, 0.9474], ["Hf", 0.946, 0.9776, 0.5306], ["O", 0.3866, 0.7716, 0.3854], ["Sr", 0.9409, 0.1657, 0.8223], ["Sr", 0.3916, 0.9421, 0.2609], ["O", 0.4492, 0.7687, 0.1441], ["Sr", 0.4264, 0.7142, 0.6042], ["O", 0.8712, 0.0971, 0.6216], ["O", 0.5749, 0.1091, 0.8703], ["Sr", 0.6983, 0.8029, 0.5978], ["Sr", 0.0272, 0.5315, 0.3111], ["O", 0.0238, 0.3224, 0.6731], ["O", 0.9395, 0.0564, 0.3866], ["O", 0.969, 0.5486, 0.1107], ["O", 0.3764, 0.1421, 0.3299], ["Sr", 0.5961, 0.3205, 0.8791], ["Hf", 0.198, 0.6841, 0.735], ["O", 0.2175, 0.5994, 0.5711], ["Sr", 0.98, 0.2701, 0.4504], ["O", 0.555, 0.9747, 0.053], ["Hf", 0.3139, 0.6736, 0.209], ["O", 0.6115, 0.1246, 0.5744], ["Sr", 0.7974, 0.6639, 0.0944], ["Hf", 0.7487, 0.2001, 0.6158], ["Sr", 0.4576, 0.0994, 0.7024], ["Hf", 0.3956, 0.4593, 0.7377], ["Hf", 0.5331, 0.717, 0.3325], ["Hf", 0.604, 0.8319, 0.1275], ["O", 0.5881, 0.6818, 0.4792], ["O", 0.8206, 0.5218, 0.907], ["O", 0.9901, 0.4874, 0.5087], ["Sr", 0.6471, 0.9232, 0.8683], ["Hf", 0.4573, 0.0922, 0.9888], ["O", 0.8653, 0.1049, 0.0111], ["O", 0.7036, 0.1539, 0.2744], ["Sr", 0.197, 0.7521, 0.4405], ["O", 0.5858, 0.3848, 0.3521], ["O", 0.3183, 0.3558, 0.2131], ["O", 0.9579, 0.337, 0.2614], ["O", 0.2255, 0.8144, 0.2171], ["Hf", 0.1195, 0.4473, 0.6109], ["Sr", 0.6308, 0.4888, 0.5193], ["O", 0.1968, 0.2167, 0.0444], ["O", 0.7509, 0.3665, 0.0887], ["O", 0.4307, 0.2971, 0.7573], ["Sr", 0.6975, 0.1539, 0.0796], ["O", 0.5669, 0.7871, 0.7361], ["O", 0.014, 0.8648, 0.6406], ["Sr", 0.0944, 0.7226, 0.0606], ["Sr", 0.6668, 0.6248, 0.8207], ["O", 0.2491, 0.824, 0.6506], ["O", 0.649, 0.6885, 0.2166], ["O", 0.1144, 0.9918, 0.5037], ["O", 0.5033, 0.2456, 0.0509]]}, "run_times": ["r²SCAN and HSE06 on the channel's crystal in our DFT code (8 atoms): 296 s on 16 vCPUs (Intel Xeon).", "melt and quench of the insulator on the channel with PET-MAD, 10 runs (261 atoms): 684 to 2,355 s each on 16 vCPUs (AMD EPYC, Intel Xeon).", "r²SCAN relaxation of the stack in our DFT code, 10 runs (261 atoms): 625 to 1,396 s each on 16 vCPUs (AMD EPYC, Intel Xeon).", "melt, quench and vibrations of the glass with PET-MAD, on its energy's gradient, 6 runs (99 atoms): 1,680 to 2,573 s each on 4 vCPUs (Intel Xeon).", "r²SCAN relaxation of the glass in our DFT code, 6 runs (99 atoms): 107 to 550 s each on 16 vCPUs (AMD EPYC).", "levels of the glass in our DFT code, once with HSE06 and twice with dielectric-dependent PBE0, 6 runs (99 atoms): 433 to 685 s each on 16 vCPUs (AMD EPYC, Intel Xeon)."]}